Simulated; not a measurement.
{"formula": "C8H5NO5", "space_group": "P2_1/c", "property": "spin–orbit splittings at the band edges", "method": {"name": "r²SCAN with spin–orbit coupling", "program": "dft", "known_error": "In our tests on 11 semiconductors with no atom heavier than tellurium, r²SCAN's split-off energies were typically 5% under the measured ones (in Carrier and Wei, arXiv:cond-mat/0403409), while its gaps are usually too narrow, and its spin splittings have had only one test against measurement (Sakano et al., arXiv:1205.3005)."}, "notes": ["The bands, and so the gap, were made self-consistent with spin–orbit coupling, with no atom moved.", "The crystal has an inversion, which with time reversal keeps every level twofold, so no band's spins are split.", "Coordinates of k are in the reciprocal axes of the conventional cell.", "The remaining notes are on the crystal's structure and ground state.", "In a crystal of molecules, the gap in r²SCAN+rVV10 was typically 35 to 45% narrower than by G₀W₀ in our tests."], "values": {"r²SCAN_gap_without_the_coupling_eV": 2.2, "r²SCAN_gap_with_the_coupling_eV": 2.2, "valence_top_at": "near k = (0.42, 0, 0)", "conduction_bottom_at": "near k = (0.21, 0, 0.23)", "valence_spin_splitting_meV": 0, "valence_spin_splitting_coefficient_α_eV_Å": 0, "conduction_spin_splitting_meV": 0, "conduction_spin_splitting_coefficient_α_eV_Å": 0}, "structure": {"cell": {"a": 7.42, "b": 14.047, "c": 7.065, "beta": 99.81}, "sites": [["C", "4e", 0.0127, 0.0779, 0.2834], ["C", "4e", 0.0335, 0.7463, 0.1409], ["C", "4e", 0.0865, 0.6499, 0.1496], ["C", "4e", 0.1278, 0.2346, 0.798], ["C", "4e", 0.1782, 0.0993, 0.2212], ["C", "4e", 0.2327, 0.1942, 0.2317], ["C", "4e", 0.2863, 0.0263, 0.1441], ["C", "4e", 0.382, 0.1679, 0.727], ["H", "4e", 0.0361, 0.5052, 0.2223], ["H", "4e", 0.1178, 0.6988, 0.594], ["H", "4e", 0.3957, 0.1247, 0.6029], ["H", "4e", 0.4165, 0.0512, 0.1052], ["H", "4e", 0.4939, 0.1567, 0.8468], ["O", "4e", 0.209, 0.1489, 0.7852], ["O", "4e", 0.2393, 0.5565, 0.6225], ["O", "4e", 0.3179, 0.5457, 0.1089], ["O", "4e", 0.3285, 0.6899, 0.0022], ["O", "4e", 0.3795, 0.2322, 0.1742], ["N", "4e", 0.2553, 0.6267, 0.0827]], "relaxed_in": "r²SCAN+rVV10", "starting_structure": "a measured one from the Crystallography Open Database"}, "ground_state": {"method": "r²SCAN+rVV10", "program": "dft", "energy_above_hull_meV_per_atom": 462, "magnetic_order": "none"}, "notes_on_the_results": {"notes": ["Without the coupling, neither edge is a threefold level that lies clear of the other bands, so no split-off energy is given.", "The remaining notes are on the crystal's structure and ground state.", "Its volume ends 5% smaller than in the measured structure from which it began. The calculation leaves out thermal and zero-point expansion."]}, "run_times": {"this_property": ["r²SCAN single point, 2 runs (76 atoms): 7 s (12 k-points) and 35 s (60 k-points) on 16 vCPUs (Intel Xeon).", "r²SCAN single point with band energies, 2 runs (76 atoms, 12 k-points): 19 s (bands at 20 k-points) and 25 s (bands at 47 k-points) on 16 vCPUs (Intel Xeon).", "r²SCAN+SOC single point with band energies (76 atoms, 12 k-points, with a search for the band edges over many further k-points): 31 s on 16 vCPUs (AMD EPYC).", "Together these used 31 vCPU-minutes."]}}